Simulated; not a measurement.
{"material": "amorphous TiO₂ on monolayer MoS₂", "family": "amorphous insulators on monolayer channels", "design": {"channel": "MoS2", "host": "Ti", "guest": null, "share": 0.2, "nitrogen": 0}, "what": "one periodic stack of amorphous TiO₂ and monolayer MoS₂, with two interfaces", "formula": "Mo12Ti38H8O80S24", "method": "A stack is periodic, with one perfect trigonal prismatic sheet of 12 formula units between the two faces of a film of the insulator. The film was melted and quenched alone by the learned potential PET-MAD, with every mass set to 25 u, and four hydrogens on each face, which extra anions balance (two H₂O in an oxide). Restraints kept it within 21 Å, the anions apart, and each hydrogen on an anion near its face. That potential, with D3's dispersion, laid the sheet on the film and set the stack's height. Then r²SCAN+rVV10 relaxed its atoms for up to about eight steps at Γ, and r²SCAN at one other k-point lined up the sheet and the film's middle by the potentials at their atoms. The insulator's edges are medians over 6 cells of the glass alone, which PET-MAD quenched and r²SCAN relaxed. They are from PBE0 with 1/ε∞ of exact exchange, in one snapshot of PET-MAD's zero-point and 300 K vibrations. The sheet is cut from the 2H crystal, as r²SCAN+rVV10 relaxes that. Its edges are the free sheet's in HSE06, each moved as spin–orbit coupling moves r²SCAN's. The code is our DFT code, but for the crystal, the spin–orbit shifts and the glass's ε∞, which are VASP's.", "check_against_measurements": {"summary": "This method failed its check, against 20 barriers for holes by photoemission on MoS₂ and WS₂ of one or more layers. A change of insulator was 1.31 eV off (root mean square), where 0.5 was allowed and predicting no change gives 1.28. The values were 1.0 eV off, and the worst, one each of TiO₂ and ZnO, 2.5 eV. Three changes of channel on silica were 0.95 eV off, against 0.57. Six conduction edges by internal photoemission were from 0.4 eV too low to 1.4 eV too high. These figures are from before hydrogen was tethered to the anions in the melt. The channel's gap, which the barrier for electrons subtracts, is unchecked, as are the density, the permittivity and the bonds.", "properties": {}}, "caveats": ["The barriers rest on the dipoles of the film's faces, which the potential and the assumed amount of hydrogen set, and the standard errors leave that out. The potential feels no long-range field, and nothing keeps a film unpolarised. So a stack's barriers are for the film's middle, between faces whose own can differ by 2 eV. An insulator that is grown on a sheet may meet it quite differently, and its screening of the sheet's gap isn't included.", "A stack has a gap if r²SCAN gives it over 0.3 eV at its one k-point. The others are averaged in, and the mean is unsound if they are the majority.", "By our own rule, a cell is partly crystallised if its cations' strongest Bragg peak is over half a perfect crystal's. Glassy ones have 0.15 to 0.4 of it, and some lie between.", "The hybrid's gaps of these glasses can miss those of real films by about 2 eV either way. Silica's is 9.9 eV against a measured 8.9 (Afanas'ev and Stesmans, 2000).", "The quick quench leaves defects in some films, such as molecules of water, or silicon with under four anions."], "against_photoemission": "In this design's mean, the barrier for holes is within 0.1 eV of one group's measured value. In this design's estimate for four sheets, against channels of more than one layer, the barrier for holes is 2.46 eV above one group's measured value. Those two groups' measurements conflict by about 2.5 eV, once the calculated change with thickness is allowed for.", "this_stack": {"electron_barrier_ev": -0.617, "hole_barrier_ev": 3.19, "r2scan_gap_at_one_k_point_ev": 0.633}, "mean_of_all_stacks": {"electron_barrier_ev": 0.47, "hole_barrier_ev": 2.103, "percent_with_a_gap": 100.0}, "partly_crystallised": false, "strongest_bragg_peak_of_the_cations": 0.262, "closest_pair_across_without_hydrogen": {"atoms": "S–O", "angstrom": 3.02}, "hydrogens_on_no_anion": 0, "oxygens_with_two_or_more_hydrogens": 2, "quench_ps": 13.8, "structure_from_learned_potential": {"lattice_angstrom": [[11.0, 0.0, 0.0], [-5.5, 9.526, 0.0], [0.0, 0.0, 23.737]], "sites_fractional": [["Mo", 0.1659, 0.6624, 0.0544], ["S", 0.8311, 0.3278, 0.989], ["S", 0.8311, 0.3292, 0.1201], ["Mo", 0.3319, 0.9945, 0.0549], ["S", 0.999, 0.6625, 0.989], ["S", 0.9983, 0.6615, 0.1199], ["Mo", 0.1657, 0.1617, 0.0545], ["S", 0.8321, 0.8288, 0.989], ["S", 0.8305, 0.8281, 0.12], ["Mo", 0.3322, 0.4953, 0.0541], ["S", 0.9975, 0.1633, 0.9901], ["S", 0.9984, 0.1632, 0.1193], ["Mo", 0.4973, 0.8275, 0.054], ["S", 0.1655, 0.4958, 0.989], ["S", 0.1661, 0.4961, 0.1199], ["Mo", 0.4976, 0.3282, 0.0543], ["S", 0.1662, 0.9941, 0.9898], ["S", 0.1653, 0.9954, 0.1203], ["Mo", 0.6643, 0.6616, 0.0541], ["S", 0.3314, 0.3281, 0.9885], ["S", 0.3317, 0.329, 0.1198], ["Mo", 0.8304, 0.9944, 0.0546], ["S", 0.4983, 0.6616, 0.9884], ["S", 0.4983, 0.6621, 0.1196], ["Mo", 0.6642, 0.1611, 0.0547], ["S", 0.3312, 0.8287, 0.9888], ["S", 0.3321, 0.8282, 0.1201], ["Mo", 0.8311, 0.495, 0.0541], ["S", 0.4976, 0.1612, 0.9892], ["S", 0.4981, 0.1625, 0.1203], ["Mo", 0.9984, 0.8285, 0.0548], ["S", 0.6641, 0.4948, 0.9888], ["S", 0.6644, 0.4953, 0.1196], ["Mo", 0.9984, 0.3301, 0.0547], ["S", 0.6645, 0.9949, 0.9889], ["S", 0.6634, 0.9938, 0.1198], ["Ti", 0.5531, 0.728, 0.5266], ["Ti", 0.7816, 0.1161, 0.5551], ["O", 0.8767, 0.9994, 0.7783], ["O", 0.2145, 0.1145, 0.7371], ["O", 0.1012, 0.3284, 0.7155], ["Ti", 0.9527, 0.8119, 0.4696], ["O", 0.8294, 0.1508, 0.2225], ["O", 0.2639, 0.0158, 0.3784], ["Ti", 0.2355, 0.7368, 0.5116], ["Ti", 0.3988, 0.3007, 0.4631], ["Ti", 0.3149, 0.4186, 0.3333], ["O", 0.8796, 0.6854, 0.4125], ["Ti", 0.9261, 0.7074, 0.3407], ["Ti", 0.9274, 0.4445, 0.563], ["O", 0.976, 0.1955, 0.4027], ["O", 0.751, 0.5661, 0.3146], ["O", 0.6223, 0.1471, 0.5756], ["O", 0.9728, 0.9577, 0.4273], ["O", 0.8746, 0.0458, 0.5945], ["Ti", 0.4589, 0.4605, 0.6312], ["O", 0.9961, 0.0251, 0.2281], ["O", 0.8344, 0.1732, 0.719], ["Ti", 0.7583, 0.4902, 0.7044], ["Ti", 0.2414, 0.8395, 0.3905], ["O", 0.4226, 0.0463, 0.731], ["O", 0.0954, 0.5516, 0.6537], ["O", 0.6102, 0.9646, 0.7714], ["O", 0.101, 0.2633, 0.5313], ["O", 0.3294, 0.0883, 0.8478], ["O", 0.2032, 0.1845, 0.4397], ["Ti", 0.7525, 0.6011, 0.5676], ["O", 0.1828, 0.4523, 0.4477], ["O", 0.5541, 0.2532, 0.3251], ["O", 0.8973, 0.4333, 0.7342], ["Ti", 0.724, 0.9419, 0.714], ["O", 0.6462, 0.2173, 0.8], ["Ti", 0.2392, 0.9933, 0.5561], ["O", 0.4168, 0.6242, 0.3484], ["O", 0.3848, 0.0425, 0.6208], ["O", 0.8586, 0.521, 0.62], ["O", 0.8988, 0.2918, 0.6102], ["O", 0.6014, 0.7612, 0.7208], ["Ti", 0.1638, 0.0646, 0.8227], ["O", 0.3834, 0.7637, 0.6301], ["O", 0.482, 0.6334, 0.812], ["O", 0.6541, 0.146, 0.4308], ["O", 0.6476, 0.2796, 0.6791], ["O", 0.7496, 0.7072, 0.792], ["Ti", 0.4942, 0.941, 0.6035], ["O", 0.1517, 0.0273, 0.624], ["Ti", 0.9025, 0.8232, 0.7555], ["O", 0.3493, 0.1535, 0.5217], ["O", 0.5892, 0.4058, 0.5828], ["O", 0.4476, 0.4355, 0.282], ["Ti", 0.6062, 0.1176, 0.7358], ["O", 0.8319, 0.0627, 0.4872], ["Ti", 0.0498, 0.3902, 0.3952], ["O", 0.1477, 0.43, 0.3319], ["O", 0.3845, 0.5007, 0.7009], ["O", 0.9099, 0.6813, 0.7093], ["O", 0.7864, 0.7298, 0.5107], ["Ti", 0.1273, 0.0614, 0.3677], ["Ti", 0.2858, 0.601, 0.6685], ["O", 0.9966, 0.8933, 0.3254], ["O", 0.1963, 0.213, 0.3252], ["O", 0.1352, 0.8142, 0.4658], ["O", 0.8259, 0.5089, 0.5153], ["O", 0.9173, 0.2855, 0.8258], ["O", 0.051, 0.9774, 0.5284], ["Ti", 0.4553, 0.7724, 0.7859], ["O", 0.8901, 0.4148, 0.4055], ["O", 0.5838, 0.3413, 0.4505], ["O", 0.8505, 0.4897, 0.8694], ["Ti", 0.5708, 0.5769, 0.7617], ["O", 0.1272, 0.7725, 0.5765], ["O", 0.4316, 0.3975, 0.3867], ["O", 0.8813, 0.9138, 0.6852], ["O", 0.3916, 0.2782, 0.6554], ["O", 0.3634, 0.9122, 0.5349], ["O", 0.1676, 0.838, 0.6906], ["O", 0.1052, 0.5376, 0.5359], ["O", 0.8979, 0.7573, 0.6067], ["O", 0.3124, 0.7457, 0.4364], ["O", 0.3003, 0.4744, 0.6054], ["O", 0.1018, 0.7155, 0.3471], ["Ti", 0.235, 0.4508, 0.5244], ["O", 0.3805, 0.8199, 0.8431], ["Ti", 0.8155, 0.3763, 0.8092], ["Ti", 0.7775, 0.0772, 0.4071], ["O", 0.8424, 0.2923, 0.5115], ["O", 0.6247, 0.5387, 0.6824], ["Ti", 0.9599, 0.3469, 0.6839], ["O", 0.7245, 0.1273, 0.334], ["O", 0.6189, 0.9979, 0.6645], ["O", 0.5496, 0.7072, 0.4538], ["O", 0.0539, 0.8832, 0.7997], ["O", 0.4345, 0.3814, 0.7788], ["O", 0.0629, 0.0497, 0.8855], ["O", 0.6131, 0.914, 0.5525], ["O", 0.6749, 0.9026, 0.3863], ["Ti", 0.571, 0.4244, 0.3292], ["Ti", 0.7561, 0.3553, 0.4589], ["Ti", 0.9706, 0.1919, 0.7796], ["O", 0.7026, 0.4676, 0.774], ["O", 0.3086, 0.6803, 0.7365], ["Ti", 0.0382, 0.6992, 0.6449], ["Ti", 0.2724, 0.0234, 0.6882], ["O", 0.1544, 0.2392, 0.8039], ["O", 0.4336, 0.9148, 0.3593], ["Ti", 0.5422, 0.2395, 0.6155], ["Ti", 0.5676, 0.1105, 0.3578], ["Ti", 0.0358, 0.1192, 0.4817], ["O", 0.364, 0.6642, 0.5286], ["Ti", 0.48, 0.7651, 0.3938], ["O", 0.591, 0.6287, 0.5824], ["O", 0.3899, 0.4283, 0.5052], ["Ti", 0.2827, 0.3128, 0.739], ["Ti", 0.9603, 0.9471, 0.6132], ["H", 0.9818, 0.9618, 0.2595], ["H", 0.7948, 0.1537, 0.2596], ["H", 0.0791, 0.1106, 0.2391], ["H", 0.8765, 0.0964, 0.2273], ["H", 0.3571, 0.8936, 0.8459], ["H", 0.4179, 0.1409, 0.8278], ["H", 0.8176, 0.5562, 0.8671], ["H", 0.0701, 0.1327, 0.9026]]}, "structure_after_r2scan": {"lattice_angstrom": [[11.0, 0.0, 0.0], [-5.5, 9.526, 0.0], [0.0, 0.0, 23.737]], "sites_fractional": [["Mo", 0.1936, 0.6988, 0.055], ["S", 0.8597, 0.3642, 0.9895], ["S", 0.8604, 0.3669, 0.1208], ["Mo", 0.3604, 0.0318, 0.0557], ["S", 0.0271, 0.6996, 0.9892], ["S", 0.0263, 0.698, 0.1208], ["Mo", 0.1941, 0.1984, 0.0553], ["S", 0.8599, 0.865, 0.9895], ["S", 0.8592, 0.8645, 0.1212], ["Mo", 0.3598, 0.5317, 0.0549], ["S", 0.0267, 0.1991, 0.9901], ["S", 0.0274, 0.1998, 0.1204], ["Mo", 0.5267, 0.8651, 0.055], ["S", 0.1934, 0.5325, 0.9891], ["S", 0.1936, 0.5323, 0.1209], ["Mo", 0.5268, 0.3651, 0.055], ["S", 0.1946, 0.0313, 0.9901], ["S", 0.1935, 0.032, 0.1214], ["Mo", 0.6932, 0.6985, 0.055], ["S", 0.3599, 0.3647, 0.9891], ["S", 0.3605, 0.3655, 0.1208], ["Mo", 0.8595, 0.0313, 0.0555], ["S", 0.5264, 0.6984, 0.9891], ["S", 0.5265, 0.6982, 0.1208], ["Mo", 0.6939, 0.1986, 0.0555], ["S", 0.3602, 0.8658, 0.9894], ["S", 0.3602, 0.8647, 0.1211], ["Mo", 0.86, 0.5318, 0.0546], ["S", 0.527, 0.198, 0.9895], ["S", 0.5273, 0.1992, 0.1213], ["Mo", 0.0266, 0.8654, 0.0555], ["S", 0.6931, 0.5319, 0.9889], ["S", 0.6936, 0.5318, 0.1206], ["Mo", 0.0268, 0.3664, 0.0551], ["S", 0.6936, 0.032, 0.9894], ["S", 0.6928, 0.031, 0.1211], ["Ti", 0.5427, 0.7148, 0.5268], ["Ti", 0.7723, 0.1024, 0.5542], ["O", 0.8675, 0.9834, 0.7764], ["O", 0.2023, 0.0967, 0.737], ["O", 0.0906, 0.3088, 0.7128], ["Ti", 0.9457, 0.7979, 0.4687], ["O", 0.8653, 0.2212, 0.2277], ["O", 0.2585, 0.0037, 0.3797], ["Ti", 0.2257, 0.7218, 0.5109], ["Ti", 0.3891, 0.2856, 0.4616], ["Ti", 0.3078, 0.4056, 0.3324], ["O", 0.8739, 0.6734, 0.4111], ["Ti", 0.9201, 0.6948, 0.339], ["Ti", 0.919, 0.4308, 0.563], ["O", 0.9691, 0.1822, 0.4021], ["O", 0.7432, 0.553, 0.3149], ["O", 0.6138, 0.1358, 0.5763], ["O", 0.9659, 0.9447, 0.427], ["O", 0.8676, 0.0326, 0.5926], ["Ti", 0.4527, 0.4486, 0.6317], ["O", 0.9871, 0.052, 0.234], ["O", 0.822, 0.1583, 0.7188], ["Ti", 0.752, 0.4802, 0.7067], ["Ti", 0.2341, 0.8262, 0.39], ["O", 0.4175, 0.0341, 0.7304], ["O", 0.0838, 0.5362, 0.6505], ["O", 0.6031, 0.9517, 0.7707], ["O", 0.0915, 0.2507, 0.5311], ["O", 0.3129, 0.0682, 0.8472], ["O", 0.194, 0.1719, 0.4384], ["Ti", 0.7442, 0.5864, 0.5671], ["O", 0.177, 0.4389, 0.446], ["O", 0.5451, 0.2394, 0.3254], ["O", 0.8955, 0.423, 0.7336], ["Ti", 0.7094, 0.9263, 0.7114], ["O", 0.6445, 0.2052, 0.8023], ["Ti", 0.2308, 0.9801, 0.5563], ["O", 0.408, 0.6111, 0.3487], ["O", 0.3755, 0.0306, 0.6205], ["O", 0.848, 0.5071, 0.6194], ["O", 0.8879, 0.2767, 0.6095], ["O", 0.5797, 0.7456, 0.7172], ["Ti", 0.1483, 0.0505, 0.8231], ["O", 0.3747, 0.7516, 0.6284], ["O", 0.462, 0.6266, 0.8109], ["O", 0.6437, 0.1291, 0.4307], ["O", 0.6412, 0.2694, 0.6807], ["O", 0.7306, 0.6905, 0.7886], ["Ti", 0.4831, 0.9292, 0.6019], ["O", 0.1424, 0.012, 0.6245], ["Ti", 0.8888, 0.8112, 0.7553], ["O", 0.337, 0.1391, 0.5204], ["O", 0.5776, 0.3904, 0.583], ["O", 0.441, 0.4234, 0.2815], ["Ti", 0.6036, 0.1105, 0.7382], ["O", 0.8253, 0.0509, 0.4861], ["Ti", 0.0419, 0.3761, 0.3938], ["O", 0.1395, 0.4142, 0.3312], ["O", 0.3727, 0.4885, 0.7004], ["O", 0.9021, 0.6709, 0.7081], ["O", 0.7797, 0.714, 0.5099], ["Ti", 0.1204, 0.0474, 0.3676], ["Ti", 0.2754, 0.5874, 0.6663], ["O", 0.9883, 0.8805, 0.3259], ["O", 0.1921, 0.2011, 0.3257], ["O", 0.1262, 0.7975, 0.4649], ["O", 0.8164, 0.4933, 0.5148], ["O", 0.9139, 0.2707, 0.8239], ["O", 0.0429, 0.9635, 0.528], ["Ti", 0.4373, 0.7665, 0.7836], ["O", 0.8806, 0.3989, 0.4049], ["O", 0.5737, 0.3245, 0.4497], ["O", 0.867, 0.4861, 0.8688], ["Ti", 0.5494, 0.5717, 0.7606], ["O", 0.1194, 0.7589, 0.5758], ["O", 0.426, 0.3862, 0.3859], ["O", 0.865, 0.8966, 0.6834], ["O", 0.3819, 0.2659, 0.6576], ["O", 0.3544, 0.9, 0.5345], ["O", 0.1619, 0.8219, 0.6901], ["O", 0.0948, 0.5231, 0.5331], ["O", 0.8906, 0.7436, 0.6054], ["O", 0.306, 0.734, 0.4362], ["O", 0.2943, 0.4619, 0.6043], ["O", 0.0944, 0.7006, 0.3471], ["Ti", 0.2282, 0.4364, 0.5227], ["O", 0.361, 0.8202, 0.8367], ["Ti", 0.8158, 0.3697, 0.8099], ["Ti", 0.77, 0.065, 0.4047], ["O", 0.8319, 0.2775, 0.5111], ["O", 0.6139, 0.5236, 0.6838], ["Ti", 0.9498, 0.3305, 0.6836], ["O", 0.7159, 0.1152, 0.3338], ["O", 0.6104, 0.9847, 0.6629], ["O", 0.5425, 0.6964, 0.4541], ["O", 0.0382, 0.868, 0.7997], ["O", 0.429, 0.3727, 0.7771], ["O", 0.0458, 0.0455, 0.8828], ["O", 0.6038, 0.902, 0.5514], ["O", 0.6688, 0.8895, 0.3853], ["Ti", 0.5637, 0.4113, 0.3283], ["Ti", 0.7469, 0.3401, 0.4582], ["Ti", 0.9639, 0.1769, 0.7786], ["O", 0.7065, 0.4522, 0.7769], ["O", 0.2931, 0.6669, 0.7336], ["Ti", 0.0293, 0.6857, 0.6445], ["Ti", 0.2652, 0.0079, 0.6897], ["O", 0.15, 0.2283, 0.8015], ["O", 0.4262, 0.9001, 0.3588], ["Ti", 0.5344, 0.2267, 0.6176], ["Ti", 0.558, 0.0962, 0.358], ["Ti", 0.026, 0.1048, 0.4819], ["O", 0.3535, 0.6504, 0.5278], ["Ti", 0.473, 0.7534, 0.3933], ["O", 0.5839, 0.6158, 0.582], ["O", 0.3829, 0.4153, 0.5038], ["Ti", 0.276, 0.2977, 0.737], ["Ti", 0.9517, 0.9335, 0.6128], ["H", 0.9548, 0.9704, 0.258], ["H", 0.8004, 0.1896, 0.259], ["H", 0.0707, 0.1223, 0.2532], ["H", 0.9005, 0.1555, 0.2277], ["H", 0.3413, 0.8954, 0.8445], ["H", 0.4069, 0.1467, 0.8416], ["H", 0.8345, 0.5499, 0.8791], ["H", 0.0472, 0.1181, 0.9067]]}, "definitions": "The barrier for holes is the channel's valence edge less the insulator's, and that for electrons is the insulator's conduction edge less the channel's. By our own rule, the glass's valence edge passes over one filled level for every 20 anions, which in oxides usually puts it 0.2 to 0.7 eV under the highest, and with nitrogen can put it further. Its conduction edge passes over up to as many empty levels that are spread over fewer than ten atoms.", "run_times": ["r²SCAN and HSE06 on the channel in our DFT code, 2 runs (3 to 12 atoms): 8 to 30 s each on 16 vCPUs (AMD EPYC, Intel Xeon).", "melt, quench and vibrations of the glass with PET-MAD, 6 runs (105 atoms): 1,273 to 3,228 s each on 4 vCPUs (AMD EPYC, Intel Xeon).", "r²SCAN relaxation of the glass in our DFT code, 6 runs (105 atoms): 143 to 1,404 s each on 16 vCPUs (AMD EPYC, Intel Xeon).", "levels of the glass in our DFT code, once with HSE06 and twice with dielectric-dependent PBE0, 6 runs (105 atoms): 282 to 732 s each on 16 vCPUs (AMD EPYC).", "melt and quench of the film with PET-MAD, 16 runs (126 atoms): 887 to 2,590 s each on 4 vCPUs (AMD EPYC, Intel Xeon).", "relaxation of the sheet on the film with PET-MAD and D3, 16 runs (162 atoms): 304 to 731 s each on 4 vCPUs (AMD EPYC, Intel Xeon).", "r²SCAN+rVV10 relaxation of the stack in our DFT code, 16 runs (162 atoms): 61 to 125 s each on 16 vCPUs (AMD EPYC, Intel Xeon)."]}